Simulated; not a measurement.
{"formula": "Ni5Pt", "space_group": "Amm2", "property": "orbital make-up of the electronic states", "method": {"name": "r²SCAN, with Löwdin's projections of the states", "program": "our DFT code", "known_error": "In our tests on 61 crystals, our DFT code and VASP agreed within 0.05 eV on a centre and 1 point on a share nine times in ten, but another choice of orbitals often changes a share by 10 to 60% of itself, and typically moves a centre by 0.1 eV, or by 0.3 for an early metal's d and 0.7 for a metal's p."}, "notes": ["Our DFT code projects the states on free atoms' orbitals, made orthogonal by Löwdin's method, and our own script averages over energy, so counts and shares are approximate.", "A shell's centre is the mean energy of the middle 80% of its filled states, over all its element's atoms, and its marks are the means around their 10% and 90% points. Its count includes its share of the bonds, so a formally empty shell has one too.", "Energies are from the Fermi level, and states are counted down to −12 eV. A shell may have gaps between its marks, so its centre is a mean and needn't be a level. Weight in a distant band can pull a mark far out, and the centre too.", "Densities of states are of both spins, and are converged to about 5%, except beside narrow peaks and in dips. Those at the Fermi level are averaged over about 0.1 eV, so beside a steep edge they take in its tail.", "The rest of the states lies in shells that aren't named, such as most elements' outer s, or in no orbital, as between the atoms. Most metals' empty p shells aren't projected on, so their neighbours' counts and shares take in part of that weight.", "These states are calculated without spin–orbit coupling, which would split Pt 5d.", "The remaining notes are on the crystal's structure and ground state.", "r²SCAN can give a metal moments that are too large, or that the real one lacks, and can choose the wrong order."], "caution": "The crystal's structure or ground state is in some doubt; see the notes after the results.", "structure": {"cell": {"a": 4.144, "b": 2.582, "c": 12.954}, "sites": [["Ni", "2a", 0, 0, 0], ["Ni", "2a", 0, 0, 0.3257], ["Ni", "2a", 0, 0, 0.6606], ["Ni", "2b", 0.5, 0, 0.2098], ["Ni", "2b", 0.5, 0, 0.5547], ["Pt", "2b", 0.5, 0, 0.8819]], "relaxed_in": "r²SCAN", "starting_structure": "a calculated one from the Alexandria database"}, "values": {"filled_shells": {"Ni 3d": {"electrons_per_atom": 8.8, "centre_eV": -2.2, "lower_mark_eV": -4.2, "upper_mark_eV": -0.6}, "Pt 5d": {"electrons_per_atom": 9.0, "centre_eV": -4.2, "lower_mark_eV": -6.3, "upper_mark_eV": -1.1}}, "states_at_the_fermi_level_per_eV_per_atom": 1.27, "mean_states_per_eV_per_atom_in_ranges_from_the_fermi_level": {"−1.5 to 0 eV": 1.83, "−0.3 to 0 eV": 1.43, "0 to 0.3 eV": 1.34, "0 to 1.5 eV": 0.68}, "shares_at_the_fermi_level_percent": {"Ni 3d": 87, "Pt 5d": 7, "the rest": 7}, "states_at_the_fermi_level_per_eV_per_atom_of_its_element": {"Ni 3d": 1.32, "Pt 5d": 0.49}}, "ground_state": {"method": "r²SCAN", "program": "our DFT code", "energy_above_hull_meV_per_atom": 81, "magnetic_order": "ferromagnetic"}, "notes_on_the_results": {"notes": ["Within 1.5 eV of the Fermi level the density of states, per eV and atom and averaged over about 0.1 eV, is highest (2.76) at −1.15 eV. Within 1.5 eV of the Fermi level it is lowest (0.28) at +1.45 eV.", "The remaining notes are on the crystal's structure and ground state.", "Another structure of this formula, one from Alexandria in space group Cmmm, lies 73 meV per atom below the crystal."]}, "run_times": {"this_property": ["Our DFT code, r²SCAN single point with density of states (6 atoms, 1,764 k-points, 10,816-point k-mesh for the density of states, spin-polarised): 2.8 min on 16 vCPUs (AMD EPYC)."]}}